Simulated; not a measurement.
{"formula": "ErFeB4", "space_group": "Pbam", "property": "magnetic ground state among collinear orders", "method": {"name": "r²SCAN", "program": "our DFT code", "known_error": "On metals of V to Ni other than oxides and halides in our tests, it told rightly whether a magnet has a net moment or is an antiferromagnet in 82 of 96, made strong magnets' net moments 14% too large on average, and gave moments to 13 of 22 that have no magnetic order. Its competing phases and elements may have used one too. Put on one zero, their energies agreed within 0.13 meV per atom in nine of ten, but about one magnetic run in fifty ended in another state."}, "notes": ["The moments are spins alone, and a site's is that within a sphere whose radius is about 0.4 of its atom's shortest bond.", "Er is calculated as trivalent, with its 4f electrons held in the core, so their moment and levels are left out. Its PAW file is pslibrary's, regenerated with an added f projector that was set by agreement with VASP.", "r²SCAN can give a metal moments that are too large, or that the real one lacks, and can choose the wrong order."], "caution": "Some of these results are doubtful; see the notes after them.", "structure": {"cell": {"a": 5.858, "b": 11.333, "c": 3.382}, "sites": [["Er", "4g", 0.127, 0.1499, 0], ["Fe", "4g", 0.1284, 0.4148, 0], ["B", "4h", 0.0228, 0.6915, 0.5], ["B", "4h", 0.1128, 0.5469, 0.5], ["B", "4h", 0.1385, 0.9679, 0.5], ["B", "4h", 0.2179, 0.816, 0.5]], "relaxed_in": "r²SCAN", "starting_structure": "a calculated one from the Materials Project"}, "values": {"magnetic_order_without_4f_moments": "antiferromagnetic", "kind_of_order_is_decided_in_this_method": false, "net_moment_without_4f_moments_μB_per_formula_unit": 0.0, "site_moments_without_4f_moments_μB": {"Fe": [1.52, -1.52]}, "list_of_orders": [{"order": "the ground state's order (spins opposed in none of the Fe–Fe pairs at 3.38 Å, none at 4.74 Å and all at 4.77 Å)", "energy_meV_per_magnetic_atom": -4.2}, {"order": "parallel spins", "energy_meV_per_magnetic_atom": 0}, {"order": "spins opposed in none of the Fe–Fe pairs at 3.38 Å, all at 4.74 Å and half at 4.77 Å", "energy_meV_per_magnetic_atom": 4.6}, {"order": "spins opposed in all of the Fe–Fe pairs at 3.38 Å, none at 4.74 Å and all at 4.77 Å", "energy_meV_per_magnetic_atom": 27}]}, "ground_state": {"method": "r²SCAN", "program": "our DFT code", "energy_above_hull_meV_per_atom": 0}, "notes_on_the_results": {"notes": ["By their coarse meshes of k-points, the list's energies can be several meV off.", "The magnetic order is undecided, since the lowest states are too close to rank with confidence. One of them has a net moment of 1.4 μB per formula unit, and the values are for another. Spins are parallel out to 4.17 Å, and opposed in 2/3 of the Fe–Fe pairs at 4.75 Å and in 3/4 at 5.84 Å. The spins form (010) layers 1.9 to 3.7 Å apart, two up and two down.", "This is the lowest state found from 19 collinear starts. The list's distances and energies, per Fe, are from rougher runs with fewer k-points, on the structure relaxed from parallel spins. With the two compared states relaxed and with the full k-points, this state lies 2.4 meV per Fe below parallel spins. The list leaves out further states, from +29 up."]}}